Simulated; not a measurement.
{"formula": "Si2Se3S", "space_group": "Cm", "property": "point defect", "of": {"defect": "P on Si's site"}, "method": {"name": "HSE06 supercell at one k-point, with the atoms held where r²SCAN+rVV10 left them after a search in PBEsol, and corrected for its size", "program": "VASP 6.6.1, with our DFT code for the band gap and the permittivities, and pydefect 0.10.1 for the correction", "known_error": "Twenty donors' levels were 0.13 eV from measured ones on average, but the eight deeper than 0.1 eV were 0.3 off and the worst 1.2."}, "notes": ["Charges from +1 to −1 were calculated, in a supercell of 48 atoms whose images lie 11.5 Å apart. There, at one mean-value k-point, away from Γ, VASP relaxed eleven defect structures with PBEsol, and then, with r²SCAN+rVV10, the best at each charge that the defect held. A relaxation stops, often at its first step in the second functional, once it is predicted to gain under 4 meV more in the first or 8 meV in the second, and that gain is counted. One that runs out of steps may have up to 50 meV left. The size correction (after Kumagai and Oba) uses a static permittivity of 4.0 to 8.8 by axis.", "Only the nearest neighbours are listed, so longer bonds may be left out.", "The remaining notes are on the crystal's structure and ground state.", "The gap in r²SCAN+rVV10 is typically 20 to 30% too narrow, by our tests."], "caution": "Some of these results are doubtful; see the notes after them.", "values": {"host_band_gap_eV": 2.89, "stable_charges": [1, 0, -1], "transition_levels": [{"charges": "+1/0", "above_valence_band_eV": 1.57, "below_conduction_band_eV": 1.32}, {"charges": "0/-1", "above_valence_band_eV": 1.93, "below_conduction_band_eV": 0.96}]}, "structure": {"cell": {"a": 11.293, "b": 5.759, "c": 5.856, "beta": 121.02}, "sites": [["Si", "4b", 0, 0.2467, 0], ["Se", "2a", 0.1249, 0, 0.3472], ["Se", "2a", 0.3727, 0, 0.0863], ["Se", "2a", 0.6225, 0, 0.9012], ["S", "2a", 0.8865, 0, 0.6876]], "relaxed_in": "r²SCAN+rVV10", "starting_structure": "a calculated one from the Open Quantum Materials Database"}, "ground_state": {"method": "r²SCAN+rVV10", "program": "our DFT code", "energy_above_hull_meV_per_atom": 17, "magnetic_order": "none"}, "notes_on_the_results": {"notes": ["VASP then ran HSE06 on three of the defect's structures and on the perfect cell, with the atoms held. Those are the states that were stable in r²SCAN or might become so, and the hybrid hasn't tested any other charge. The valence-band top is the perfect cell's highest level, moved by r²SCAN's step from its k-point to the true top, and the gap of 2.9 eV is HSE06's by our DFT code.", "As the Fermi level rises through the gap, the defect's charge goes from +1 to 0, then −1. (+1/0) lies 1.57 eV above the valence-band top and 1.32 eV below the conduction-band bottom. (0/−1) lies 1.93 eV above the valence-band top and 0.96 eV below the conduction-band bottom.", "Counting from the valence-band top, the study from r²SCAN+rVV10's energies, in the same gap, has (+1/0) at 1.38 eV; (0/−1) at 1.90 eV.", "At a charge of +1, it has 1 S at 2.07 Å and 3 Se at 2.23 Å, where Si had 1 S at 2.14 Å and 3 Se at 2.28 Å. At a charge of 0, with one unpaired electron and 92% of the atoms' spin on three Se, one P and one S, it has 1 S at 2.15 Å and 3 Se at 2.35 Å, where Si had 1 S at 2.14 Å and 3 Se at 2.28 Å. At a charge of −1, it has 3 Se at 2.31 to 2.76 Å and 1 S at 2.32 Å, where Si had 1 S at 2.14 Å and 3 Se at 2.28 Å, and lies 0.7 Å off the site, and one Se atom has moved 0.7 Å away from the defect's site.", "At a charge of −1 at least one starting structure didn't settle, or rearranged the whole cell, and is left out.", "HSE06 often makes so wide a gap too narrow, by a few tenths of an eV or, in the widest, by over 2 eV, so levels may lie further from one edge or both than is given, and one just inside the true gap may be missed."]}, "run_times": {"this_property": ["Our DFT code, r²SCAN single point, 2 runs (6 atoms): 9 s (60 k-points) and 13 s (245 k-points) on 4 vCPUs (AMD EPYC).", "Our DFT code, r²SCAN single point with band energies, 3 runs (6 atoms): from 8 s (60 k-points, bands at 15 k-points) to 16 s (60 k-points, bands at 118 k-points) on 4 vCPUs (AMD EPYC), summing to 36 s.", "Our DFT code, HSE06 single point with band energies (6 atoms, 60 k-points, bands at 3 k-points): 42 s on 16 vCPUs (AMD EPYC).", "Our DFT code, r²SCAN DFPT Γ-point phonons, permittivity and Born charges with their ground state (6 atoms, 120 k-points, further k-points of its own for the field's response): 22 s on 16 vCPUs (AMD EPYC).", "pydefect, finite-size charge corrections, 12 runs: 2 to 3 s each on 4 vCPUs (AMD EPYC), summing to 25 s.", "Its runs, timed or not, include those on the perfect crystal, and the semilocal search for the defect's structures."]}}